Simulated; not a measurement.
{"formula": "Ca3PdSn5", "space_group": "P-62m", "property": "Mössbauer parameters", "of": {"nucleus": "119Sn"}, "method": {"name": "r²SCAN", "program": "dft", "known_error": "In our tests its isomer shifts missed 27 measured ones by 0.12 mm/s on average, and its splittings were typically a quarter off, and too large for tin(II)."}, "notes": ["The parameters are for atoms at rest. Velocities are for the γ ray of 23.87 keV. The splitting has the sign of eQVzz, for the excited level's tabulated quadrupole moment Q of −132 mb (Stone, IAEA, INDC(NDS)-0833, 2021). A site's number counts its element's sites in the structure's order.", "The isomer shift is against CaSnO₃ or SnO₂, from the density at the nucleus by a straight line that is fitted to the measured shifts of 27 sites. How well it ranks similar crystals hasn't been tested.", "Spin–orbit coupling is left out, which can move the gradients at and beside Sn. In our tests it moved some heavy elements' by next to nothing, and Bi's in Bi₂Se₃ by over half."], "structure": {"cell": {"a": 7.755, "c": 4.51}, "sites": [["Ca", "3f", 0.3944, 0, 0], ["Pd", "1a", 0, 0, 0], ["Sn", "2d", "1/3", "2/3", 0.5], ["Sn", "3g", 0.7648, 0, 0.5]], "relaxed_in": "r²SCAN", "starting_structure": "a calculated one from the Alexandria database"}, "values": {"sites": {"Sn1": {"isomer_shift_mm_per_s": 2.16, "quadrupole_splitting_mm_per_s": 2.02, "Vzz_1e21_V_per_m2": -24.3, "asymmetry": 0, "Vzz_axis": "along c"}, "Sn2": {"isomer_shift_mm_per_s": 2.24, "quadrupole_splitting_mm_per_s": 1.13, "Vzz_1e21_V_per_m2": -13.4, "asymmetry": 0.29, "Vzz_axis": "along c"}}, "mean_isomer_shift_mm_per_s": 2.21}, "ground_state": {"method": "r²SCAN", "program": "dft", "energy_above_hull_meV_per_atom": 25, "magnetic_order": "none"}, "notes_on_the_results": {"notes": ["By Löwdin's projections, Sn1's valence shell holds 1.45 s and 3.07 p electrons, of which the p orbital along the axis of Vzz holds 1.28 electrons, and the two across it 0.90 each on average; Sn2's valence shell holds 1.49 s and 2.75 p electrons, of which the p orbital along the axis of Vzz holds 1.10 electrons, and the two across it 0.83 each on average. These counts move charge from anions to cations, so they compare only between sites with like neighbours, and to about 0.03 electron. In our tests such counts followed large changes of a gradient, but not always those of about 10%. In a few test crystals an s electron was worth about +3.6 mm/s of shift, and a p electron −0.4."]}, "run_times": {"this_property": ["r²SCAN single point with electric field gradients (9 atoms, 2,178 k-points): 21 s on 16 vCPUs (AMD EPYC).", "r²SCAN single point with electric field gradients (9 atoms, 896 k-points): 36 s on 4 vCPUs (AMD EPYC).", "r²SCAN single point (9 atoms, 539 k-points): 29 s on 4 vCPUs (AMD EPYC).", "Together these used 9.9 vCPU-minutes."]}}